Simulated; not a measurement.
{"formula": "BaHfF6", "space_group": "Cmme", "property": "point defect", "of": {"defect": "interstitial H"}, "method": {"name": "r²SCAN supercell at one k-point, searched from several starting structures in PBEsol, relaxed in VASP, given its energies by single points in our DFT code, corrected for its size, and set against HSE06's band edges", "program": "VASP 6.6.1 for the supercells' structures, with our DFT code for their energies, our DFT code for the band edges and the permittivity, and pydefect 0.10.1 for the correction", "known_error": "Hydrogen's levels were 0.07 eV from measured ones on average in eight semiconductors, though in wide gaps it came out deep where a shallow state is also seen; formation energies were 0.5 eV off for Schottky and Frenkel pairs, nearly all in halides, and a like calculation of neutral oxygen vacancies was 0.8 eV off. All those tests but the oxygen vacancies' had VASP's energies for the supercells, and not our DFT code's. The cells weren't relaxed again in our DFT code, which would usually change the energies only slightly."}, "notes": ["Charges from +1 to −1 were calculated, in a supercell of 96 atoms whose images lie 10.9 Å apart. There, at one mean-value k-point, away from Γ, VASP relaxed twelve defect structures with PBEsol, and then, with r²SCAN, the best at each charge that the defect held. A relaxation stops, often at its first step in the second functional, once it is predicted to gain under 4 meV more in the first or 8 meV in the second, and that gain is counted. One that runs out of steps may have up to 50 meV left. The size correction (after Kumagai and Oba) uses a static permittivity of 8.2 to 13.3 by axis.", "Only its likeliest places were calculated, so a lower one may have been missed. Only the nearest neighbours are listed, so longer bonds may be left out. HSE06 often makes so wide a gap too narrow, by a few tenths of an eV or, in the widest, by over 2 eV, so levels may lie further from one edge or both than is given, and one just inside the true gap may be missed. The edges' error also passes into the formation energies of charged states, and of those with a shallow or localised carrier.", "The remaining notes are on the crystal's structure and ground state.", "The gap of a halide in r²SCAN is typically 25 to 35% too narrow, by our tests.", "With spin–orbit coupling a gap in r²SCAN is usually too narrow, so it needn't be nearer the real one than the gap without."], "values": {"host_band_gap_eV": 9.53, "stable_charges": [1, -1], "transition_levels": [{"charges": "+1/-1", "above_valence_band_eV": 6.18, "below_conduction_band_eV": 3.34}], "formation_energy_with_fermi_level_at_valence_band_top_eV": {"+1": -3.59, "0": 3.19, "-1": 8.77}, "formation_energy_with_fermi_level_in_mid_gap_eV": 1.17, "growth_for_these_energies": {"favours_the_defect": "most", "chemical_potentials_from_elements_at_0_K_eV": {"H": -0.71}, "in_equilibrium_with": ["H₂ gas at 1000 K and 1 bar"]}}, "structure": {"cell": {"a": 7.578, "b": 11.487, "c": 5.459}, "sites": [["Ba", "4g", 0, 0.25, 0.4375], ["Hf", "4a", 0.25, 0, 0], ["F", "8m", 0, 0.0656, 0.1571], ["F", "16o", 0.1922, 0.1259, 0.7525]], "relaxed_in": "r²SCAN", "starting_structure": "a calculated one from the Materials Project"}, "ground_state": {"method": "r²SCAN", "program": "our DFT code", "energy_above_hull_meV_per_atom": 9, "magnetic_order": "none"}, "notes_on_the_results": {"notes": ["Aligned by the mean electrostatic potential, HSE06's valence-band top lies 1.04 eV below r²SCAN's, and its conduction-band bottom 0.51 eV above r²SCAN's, whose gap is 7.98 eV with the supercell's settings. These values leave out spin–orbit coupling, which narrows the ground state's gap by 0.13 eV. Unless it is said below, a deep level stays put while those edges move, so its depth changes by that edge's shift.", "The formation energies and levels are from single points in our DFT code with r²SCAN, at the same k-point, on the structures that VASP relaxed: the perfect cell's and the defect's at charges of +1, 0 and −1. The elements' energies are our DFT code's too, as the chemical potentials are. The structures, the spins and the orbitals that decide which states count are VASP's. So are r²SCAN's own gap and band edges above.", "The level (+1/−1) takes more than one electron at once (negative U), and there the charge 0 lies 0.59 eV higher.", "At a charge of +1, it has 1 F at 0.99 Å, and one F atom has moved 1.5 Å towards it. At a charge of −1, it has 1 Hf at 1.89 Å and 1 F at 2.25 Å, and one F atom has moved 0.9 Å away from it.", "H₂ is taken as no richer than at 1000 K and 1 bar, and all else is at 0 K. Steam and hydrogen's other gaseous compounds are counted only as solids at 0 K, so in a crystal that hydrogen reduces easily the true formation energy is higher. With the Fermi level less than 3.59 eV above the valence-band top, or less than 0.75 eV below the conduction-band bottom, its energy is below zero, so it would form until it had pushed the Fermi level back.", "The remaining notes are on the crystal's structure and ground state.", "The crystal lies 9 meV per atom above another structure of this formula, one built by analogy with a form of BaZrF₆, in space group P2_1/c."]}, "run_times": {"this_property": ["Our DFT code, r²SCAN single point (16 atoms, 48 k-points): 10 s on 4 vCPUs (AMD EPYC).", "Our DFT code, HSE06 single point with band energies (16 atoms, 36 k-points, bands at 4 k-points): 68 s on 16 vCPUs (AMD EPYC).", "Our DFT code, r²SCAN single point with band energies (16 atoms, 90 k-points, bands at 4 k-points): 14 s on 4 vCPUs (AMD EPYC).", "Our DFT code, r²SCAN DFPT Γ-point phonons, permittivity and Born charges with their ground state (16 atoms, 48 k-points, further k-points of its own for the field's response): 31 s on 16 vCPUs (AMD EPYC).", "pydefect, finite-size charge corrections, 12 runs: 2 to 3 s each on 4 vCPUs, summing to 31 s.", "Our DFT code, r²SCAN single point, 4 runs (1 k-point): from 46 s (97 atoms, charged cell) to 85 s (97 atoms, spin-polarised) on 4 vCPUs (Intel Xeon), summing to 3.9 min.", "Its runs, timed or not, include those on the perfect crystal, and any on an element, but not those behind its hull of competing phases."]}}